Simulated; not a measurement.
{"formula": "Cu2HgSiS4", "space_group": "Pmn2_1", "property": "vacancy", "of": {"defect": "Hg vacancy", "charge": 0}, "method": {"name": "r²SCAN supercell, relaxed in a fixed cell", "program": "dft", "known_error": "In 25 pure metals the vacancy's energy was 0.3 eV from the measured one on average and up to 1.1 eV off, and five vacancies other than O's in compounds with a gap were 0.2 to 1.1 eV too low; no alloy or metallic compound was checked, and of magnetic compounds only two oxides, whose O vacancies were 0.3 and 0.9 eV too high."}, "notes": ["It is in a supercell of 64 atoms that repeats every 11.8 Å.", "In the compound the chemical potential of Hg is at most its element's, and wherever it is lower, the vacancy costs less by as much.", "This functional tends to spread holes that may really be localised, with a distortion and a deep level, and no starting structure was made to localise one.", "Only the neutral defect was calculated, though in a crystal with a gap a charged one may cost less.", "The values leave out spin–orbit coupling.", "The remaining notes are on the crystal's structure and ground state.", "r²SCAN puts Cu's and Ag's filled d levels too high, so such a compound's gap is typically 0.6 to 1.1 eV too narrow, and can close."], "caution": "Some of these results are doubtful; see the notes after them.", "structure": {"cell": {"a": 7.609, "b": 6.447, "c": 6.266}, "sites": [["Cu", "4b", 0.2489, 0.1734, 0], ["Hg", "2a", 0, 0.3478, 0.4948], ["Si", "2a", 0, 0.6813, 0.0055], ["S", "2a", 0, 0.3576, 0.0893], ["S", "2a", 0, 0.7116, 0.6647], ["S", "4b", 0.2228, 0.8407, 0.1362]], "relaxed_in": "r²SCAN", "starting_structure": "a calculated one from the Materials Project"}, "values": {"formation_energy_with_its_atom_put_in_its_element_eV": 0.76, "the_same_with_no_atom_moved_eV": 1.18, "element_as": "solid Hg (space group R-3m)", "change_of_net_moment_muB": 0.0}, "ground_state": {"method": "r²SCAN", "program": "dft", "energy_above_hull_meV_per_atom": 0, "magnetic_order": "none"}, "notes_on_the_results": {"notes": ["Relaxing moves the nearest atoms: 4 S by 0.16 Å inwards on average.", "The crystal's gap in r²SCAN is 0.74 eV, and the vacancy leaves 2.0 holes in the valence band or near it. Electrons or holes crowd the band of so small a cell, and an estimate of that, 0.13 eV, has been taken off the energy. Even so, the vacancy's energy can lie 0.5 eV from a lone one's.", "A learned potential (PET-OMat) gave DFT its first guess, and found no other low minimum by pushing the atoms around this vacancy."]}, "run_times": {"this_property": ["The learned potential PET-OMat, relaxations of a supercell with a vacancy (63 atoms, 1 defect position): 28 s on 16 vCPUs (Intel Xeon).", "r²SCAN relaxation in a fixed cell, 2 runs (2×2×2 k-mesh, 5 steps): 23 s (64 atoms) and 29 s (63 atoms) on 16 vCPUs (AMD EPYC).", "r²SCAN single point, 4 runs (63 atoms): from 17 s (2×2×2 k-mesh) to 73 s (45 k-points) on 16 vCPUs (AMD EPYC), summing to 3.3 min.", "r²SCAN single point, 2 runs (16 atoms): 13 s (32 k-points) and 43 s (180 k-points) on 4 vCPUs (AMD EPYC).", "Together these used 77 vCPU-minutes.", "Its runs, timed or not, include those on the perfect crystal, but not any shared ones behind its element's energy."]}}